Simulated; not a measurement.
{"material": "amorphous SiO₂/largely crystalline HfO₂ with an oxide layer of 50% P and 50% V, at 10.9×10¹⁴ cations/cm²", "family": "thinner and thicker dipole layers between amorphous silica and largely crystalline hafnia", "design": {"dopant": "P", "codopant": "V", "share": 50, "cations": 12}, "added_cations_1e14_per_cm2": {"P": 5.44, "V": 5.44}, "method": "Learned potentials made this structure. NEP89 quenched the two films, and PET-MAD relaxed them, and then, with every mass set to 25 u, melted the middle of the stack at 5000 K, held it at 3200 K for 4.5 ps, cooled it to 1400 K in 9 ps and then to 100 K, and relaxed it. r²SCAN at 500 eV (PAW, Γ point, dipole correction) then relaxed it for up to 12 steps, towards 0.12 eV/Å. Atoms tagged 0 stayed where the potentials put them, and those tagged 2 moved as one body. The undoped stacks' and crystalline oxides' values were calculated beforehand in the DFT code, with the same PAW files. A threshold shift is the vacuum step of a blank, which is the same stack with a layer of HfO₂, less this stack's. In trials with P alone, at eight cations a cell, no chain of bonds joined the silica to the hafnia in 3 of 16 cells. The shift of such a cell is that of two separate faces with the oxide between them, and not of a bonded gate stack. The blank's layer has as many cations as this one. What HSE06 adds to the blank is taken from a blank with eight. No cell was tested for whether bonds still join the silica to the hafnia.", "check_against_measurements": "At this dose the method failed its check. With La, Al and Y, mean shifts from the blank were 0.37 V off, where predicting no shift gives 0.29, though the three came out in the measured order. From the stack with no layer, which wasn't the check's zero, they were 0.20 V off. The measured values were interpolated or scaled from other doses, and the other elements and quantities are unchecked at this one. No measured shift was compared for P. No measured shift was compared for V.", "limits": "There is no silicon channel, gate metal or fixed charge, and the layer was put at the interface by hand. The potentials have no explicit long-range electrostatics. PET-MAD's energies favour large dipoles more than r²SCAN's do, so it probably exaggerates differences between layers. The slab's free faces can set its gap. The melt's height is fixed by an assumed volume for each oxide, which the added thickness mostly repeats.", "note": "This is one small glass. Its step scatters from glass to glass by 0.6 to 1.2 V, depending on the layer, so only the mean of many is a prediction. A state's shares are as the DFT code divides it among the atoms, and another division would give other shares.", "zero_of_the_shifts": "The blank only adds HfO₂ to HfO₂, which should shift nothing, yet its vacuum step lies 0.41 ± 0.05 V from that of the stack with no layer, for an unknown cause. So the zero of these shifts is unsure by about that much, and those from the blank were mostly more negative than the measured ones.", "r2SCAN": {"vacuum_step_hafnia_less_silica_eV": 0.152, "slab_gap_eV": 1.585, "highest_filled_state_shares": {"Si": 0.0, "O": 0.95, "Hf": 0.05, "P": 0.0, "V": 0.0}, "lowest_empty_state_shares": {"Si": 0.01, "O": 0.22, "Hf": 0.0, "P": 0.0, "V": 0.77}, "threshold_shift_V": -0.892, "largest_force_left_eV_per_angstrom": 0.588, "dopants": {"P": {"effective_coordination_number": 3.93, "oxygen_bond_angstrom": 1.539, "share_of_its_oxygens_on_Si": 0.08, "share_of_its_oxygens_on_Hf": 0.71}, "V": {"effective_coordination_number": 3.58, "oxygen_bond_angstrom": 1.699, "share_of_its_oxygens_on_Si": 0.11, "share_of_its_oxygens_on_Hf": 0.32}}, "Si_O_Si_bridges": 46, "oxygens_on_one_Si": 4, "O_O_bonds": 0}, "structure_from_the_learned_potentials": {"cell_angstrom": [10.5, 10.5, 33.0], "elements": "Si O O Si Si Si Si O O Si Si O Si O O O O O O Si O O Si O O O O Si O Si O Si O O O O O O Si O O O Si O Si O Si Si O Si O Si Si O O Si O O O O O O O Si O Si O O O O O O O O O O Hf O O O O O O Hf Hf O Hf Hf Hf Hf O Hf O O Hf Hf Hf O O O O O O Hf Hf O O O O O O O Hf O O Hf O O O O O Hf O Hf O O O O O O O Hf O Hf O Hf Hf O O O Hf O Hf Hf P O O O O O V O O V O V O P O P O O O P O O O O P V O O O O P O O V O O V O O O O O", "tags": "111001111100101010001101100110101000101010111000011100101001101101110101111211211211111112111211211121221121112122111221211122121221121121112211111111111111111111111111111111111111111111", "positions_angstrom": [[1.02, 0.051, 13.361], [4.236, 4.336, 10.778], [3.512, 8.053, 11.568], [3.596, 3.694, 6.627], [5.059, 10.08, 8.447], [7.535, 4.778, 12.079], [2.102, 5.742, 13.687], [10.384, 9.998, 12.363], [10.1, 2.414, 12.921], [2.062, 7.402, 11.263], [6.963, 6.134, 8.214], [6.933, 4.547, 8.505], [10.147, 9.335, 10.904], [4.485, 0.013, 5.236], [6.072, 4.442, 12.679], [4.47, 0.942, 7.751], [2.071, 0.96, 12.542], [0.477, 1.61, 7.894], [4.698, 9.013, 7.299], [1.615, 8.083, 7.086], [3.522, 5.137, 13.199], [10.225, 5.843, 9.345], [4.222, 6.594, 6.58], [0.347, 4.388, 11.389], [7.854, 3.802, 10.801], [10.227, 4.294, 7.236], [6.672, 10.283, 8.613], [4.651, 9.174, 11.295], [4.147, 2.606, 12.771], [5.058, 1.201, 6.234], [8.796, 4.573, 13.108], [3.952, 9.093, 5.835], [10.056, 10.454, 9.738], [4.401, 7.62, 5.299], [2.312, 8.982, 5.877], [0.42, 6.954, 7.013], [1.5, 6.834, 12.664], [8.428, 6.353, 7.512], [4.273, 3.132, 9.67], [5.656, 6.439, 7.322], [0.979, 8.428, 10.65], [4.059, 3.789, 8.174], [3.513, 1.378, 11.924], [3.386, 1.915, 10.366], [7.194, 3.25, 9.42], [4.502, 2.638, 5.783], [7.608, 0.792, 7.714], [0.862, 3.185, 7.711], [8.03, 2.126, 8.586], [7.361, 7.689, 10.904], [1.775, 9.313, 14.133], [0.935, 5.03, 10.056], [9.959, 5.845, 7.752], [2.048, 3.235, 6.611], [8.755, 8.506, 10.899], [10.395, 0.1, 8.148], [6.895, 7.178, 9.442], [1.39, 3.783, 9.138], [3.802, 5.15, 5.978], [4.358, 9.618, 9.774], [4.438, 0.048, 12.126], [8.996, 0.065, 7.285], [0.955, 4.592, 13.853], [4.508, 4.145, 12.38], [0.916, 9.347, 7.887], [10.316, 4.025, 12.845], [5.783, 2.531, 9.73], [6.139, 8.589, 11.501], [6.688, 1.162, 6.398], [2.129, 6.098, 10.293], [2.917, 7.122, 7.495], [7.565, 6.353, 11.77], [3.978, 0.084, 23.674], [2.425, 3.093, 21.213], [7.186, 9.831, 21.444], [6.84, 0.304, 27.764], [10.036, 8.297, 18.852], [10.146, 5.748, 22.7], [8.77, 6.081, 26.123], [3.992, 5.521, 22.919], [1.447, 6.514, 18.551], [10.034, 4.04, 25.382], [4.985, 2.871, 21.202], [6.172, 9.752, 19.821], [2.939, 7.374, 22.269], [4.88, 8.109, 22.133], [0.021, 0.592, 21.696], [0.573, 4.327, 21.599], [0.301, 2.443, 24.353], [5.368, 5.881, 26.633], [9.246, 7.618, 24.035], [5.666, 2.356, 24.794], [9.841, 6.95, 20.191], [3.681, 9.472, 26.591], [5.827, 9.913, 22.907], [10.431, 5.943, 24.76], [7.707, 7.659, 25.417], [3.981, 2.624, 23.573], [6.387, 4.066, 23.0], [0.091, 5.425, 16.429], [6.753, 4.882, 27.607], [6.949, 8.704, 15.465], [0.473, 7.582, 25.887], [5.6, 9.923, 26.573], [5.872, 6.508, 22.991], [6.629, 8.318, 23.848], [7.514, 2.747, 25.674], [6.364, 6.066, 24.886], [4.7, 0.069, 21.117], [3.436, 7.734, 24.189], [2.092, 2.544, 25.508], [6.411, 1.655, 22.842], [2.845, 0.616, 25.336], [6.166, 7.951, 26.743], [1.963, 2.502, 18.148], [9.742, 7.834, 21.983], [6.284, 6.481, 16.94], [6.486, 0.336, 24.956], [4.726, 4.168, 25.61], [1.382, 3.885, 23.423], [3.614, 6.612, 27.135], [3.008, 4.147, 24.585], [2.599, 4.669, 16.615], [8.503, 3.551, 19.216], [8.649, 9.338, 26.034], [9.993, 0.872, 25.478], [10.03, 2.458, 22.447], [9.005, 2.468, 27.713], [1.15, 8.121, 22.568], [1.941, 5.707, 25.101], [4.561, 1.358, 26.16], [3.744, 4.567, 21.028], [9.682, 9.898, 23.029], [8.282, 0.996, 26.594], [8.734, 7.622, 17.508], [10.266, 9.342, 24.881], [8.407, 4.123, 26.808], [5.564, 9.076, 17.773], [1.569, 0.977, 23.286], [3.84, 0.566, 18.28], [2.564, 7.74, 25.891], [1.559, 9.671, 25.639], [3.32, 1.341, 22.027], [1.858, 0.516, 18.597], [2.552, 7.63, 18.772], [8.302, 4.301, 17.357], [8.255, 6.03, 15.214], [1.634, 8.902, 18.927], [4.119, 8.885, 15.371], [10.038, 9.386, 20.594], [3.166, 3.651, 17.768], [5.504, 0.717, 16.336], [2.122, 10.233, 16.57], [2.292, 8.841, 15.742], [4.691, 2.754, 17.368], [1.406, 6.236, 16.644], [3.365, 7.541, 20.035], [6.363, 2.942, 21.958], [7.631, 5.403, 19.542], [6.889, 6.41, 20.358], [6.112, 1.155, 18.801], [2.3, 6.587, 15.062], [0.28, 0.842, 14.598], [9.048, 0.696, 18.709], [10.362, 0.098, 18.107], [8.529, 1.86, 17.903], [2.068, 5.693, 21.311], [7.571, 6.74, 21.75], [5.076, 1.296, 17.713], [8.292, 4.245, 15.671], [8.258, 1.035, 14.136], [5.574, 5.741, 20.886], [6.91, 3.629, 15.263], [7.433, 3.021, 20.903], [9.516, 1.754, 14.267], [8.143, 9.96, 18.82], [10.236, 3.992, 19.837], [5.55, 9.391, 16.176], [9.58, 2.946, 15.27], [6.595, 7.718, 19.66], [7.564, 7.172, 16.311], [1.825, 0.613, 20.606], [9.396, 1.365, 20.066], [3.252, 7.694, 17.427], [3.619, 4.658, 19.023], [0.859, 7.992, 16.475]]}, "structure_after_r2SCAN": {"cell_angstrom": [10.5, 10.5, 33.0], "elements": "Si O O Si Si Si Si O O Si Si O Si O O O O O O Si O O Si O O O O Si O Si O Si O O O O O O Si O O O Si O Si O Si Si O Si O Si Si O O Si O O O O O O O Si O Si O O O O O O O O O O Hf O O O O O O Hf Hf O Hf Hf Hf Hf O Hf O O Hf Hf Hf O O O O O O Hf Hf O O O O O O O Hf O O Hf O O O O O Hf O Hf O O O O O O O Hf O Hf O Hf Hf O O O Hf O Hf Hf P O O O O O V O O V O V O P O P O O O P O O O O P V O O O O P O O V O O V O O O O O", "tags": "111001111100101010001101100110101000101010111000011100101001101101110101111211211211111112111211211121221121112122111221211122121221121121112211111111111111111111111111111111111111111111", "positions_angstrom": [[0.924, 0.147, 13.389], [4.302, 4.314, 10.781], [3.442, 8.027, 11.575], [3.596, 3.694, 6.627], [5.059, 10.08, 8.447], [7.461, 4.803, 12.1], [2.084, 5.57, 13.797], [10.325, 10.039, 12.38], [9.81, 2.454, 13.003], [1.991, 7.337, 11.442], [6.963, 6.134, 8.214], [6.933, 4.547, 8.505], [10.088, 9.313, 10.951], [4.485, 0.013, 5.236], [6.051, 4.386, 12.782], [4.47, 0.942, 7.751], [1.946, 1.072, 12.536], [0.477, 1.61, 7.894], [4.698, 9.013, 7.299], [1.615, 8.083, 7.086], [3.474, 5.04, 13.179], [10.223, 5.826, 9.348], [4.222, 6.594, 6.58], [0.235, 4.265, 11.379], [7.772, 3.809, 10.826], [10.227, 4.294, 7.236], [6.672, 10.283, 8.613], [4.552, 9.166, 11.28], [4.131, 2.556, 12.757], [5.058, 1.201, 6.234], [8.748, 4.742, 13.086], [3.952, 9.093, 5.835], [10.063, 10.398, 9.741], [4.401, 7.62, 5.299], [2.312, 8.982, 5.877], [0.42, 6.954, 7.013], [1.558, 6.836, 12.926], [8.428, 6.353, 7.512], [4.27, 3.119, 9.664], [5.656, 6.439, 7.322], [0.872, 8.317, 10.81], [4.059, 3.789, 8.174], [3.414, 1.382, 11.911], [3.341, 1.93, 10.351], [7.174, 3.244, 9.421], [4.502, 2.638, 5.783], [7.608, 0.792, 7.714], [0.862, 3.185, 7.711], [8.03, 2.126, 8.586], [7.274, 7.713, 10.901], [1.726, 9.516, 14.254], [0.876, 4.973, 10.105], [9.959, 5.845, 7.752], [2.048, 3.235, 6.611], [8.677, 8.516, 10.952], [10.395, 0.1, 8.148], [6.887, 7.207, 9.417], [1.39, 3.783, 9.138], [3.802, 5.15, 5.978], [4.314, 9.614, 9.752], [4.272, 0.017, 12.116], [8.996, 0.065, 7.285], [0.873, 4.487, 13.854], [4.508, 4.089, 12.39], [0.916, 9.347, 7.887], [10.18, 4.03, 12.86], [5.77, 2.493, 9.693], [6.055, 8.62, 11.481], [6.688, 1.162, 6.398], [2.047, 6.008, 10.506], [2.917, 7.122, 7.495], [7.372, 6.365, 11.757], [3.706, -0.422, 24.414], [2.132, 2.584, 21.979], [6.928, 9.226, 22.222], [6.555, -0.214, 28.5], [9.893, 7.727, 19.566], [9.831, 5.25, 23.425], [8.484, 5.562, 26.859], [3.683, 4.998, 23.658], [0.921, 6.33, 19.059], [9.749, 3.522, 26.118], [4.696, 2.368, 21.925], [5.906, 9.233, 20.611], [2.623, 6.858, 23.013], [4.569, 7.583, 22.85], [-0.222, 0.082, 22.422], [0.271, 3.803, 22.384], [0.01, 1.93, 25.11], [5.082, 5.362, 27.369], [8.944, 7.114, 24.766], [5.379, 1.847, 25.527], [9.41, 6.458, 20.906], [3.395, 8.953, 27.327], [5.54, 9.384, 23.673], [10.143, 5.432, 25.496], [7.421, 7.14, 26.153], [3.694, 2.114, 24.306], [6.096, 3.583, 23.698], [0.192, 5.42, 16.645], [6.467, 4.363, 28.343], [6.601, 8.286, 16.224], [0.187, 7.063, 26.623], [5.315, 9.404, 27.309], [5.564, 5.97, 23.732], [6.317, 7.779, 24.588], [7.228, 2.228, 26.41], [6.075, 5.539, 25.617], [4.438, -0.444, 21.87], [3.175, 7.209, 24.933], [1.806, 2.025, 26.244], [6.139, 1.16, 23.562], [2.559, 0.097, 26.072], [5.88, 7.433, 27.479], [1.667, 2.148, 18.835], [9.425, 7.34, 22.712], [6.255, 6.043, 17.743], [6.2, -0.182, 25.692], [4.44, 3.649, 26.346], [1.077, 3.388, 24.19], [3.328, 6.094, 27.871], [2.723, 3.632, 25.333], [2.427, 4.304, 17.242], [8.25, 3.1, 19.906], [8.363, 8.819, 26.77], [9.707, 0.354, 26.214], [9.761, 1.939, 23.193], [8.719, 1.949, 28.449], [0.834, 7.578, 23.399], [1.655, 5.188, 25.837], [4.275, 0.84, 26.896], [3.431, 4.053, 21.772], [9.398, 9.398, 23.74], [7.997, 0.478, 27.33], [8.66, 7.292, 18.049], [9.983, 8.826, 25.612], [8.121, 3.605, 27.544], [5.184, 8.614, 18.511], [1.301, 0.457, 23.988], [3.492, 0.134, 18.927], [2.278, 7.221, 26.627], [1.273, 9.152, 26.375], [3.048, 0.83, 22.757], [1.511, 0.149, 19.266], [2.236, 7.161, 19.374], [8.563, 3.887, 18.042], [8.017, 5.591, 15.83], [1.52, 8.582, 19.306], [3.74, 8.755, 16.093], [9.956, 8.849, 21.302], [2.866, 3.298, 18.474], [5.322, 0.336, 17.176], [1.718, 10.383, 16.974], [2.033, 9.144, 15.959], [4.426, 2.364, 18.239], [1.612, 6.042, 16.881], [2.852, 7.104, 20.752], [6.083, 2.445, 22.667], [7.26, 4.882, 20.196], [6.551, 5.885, 21.061], [5.755, 0.68, 19.656], [2.429, 6.039, 15.309], [0.132, 0.903, 14.61], [8.728, 0.196, 19.455], [10.022, -0.386, 18.805], [8.18, 1.369, 18.665], [1.758, 5.182, 22.075], [7.241, 6.196, 22.448], [4.771, 0.89, 18.54], [8.172, 3.866, 16.4], [8.086, 0.984, 14.228], [5.232, 5.225, 21.579], [6.77, 3.18, 16.233], [7.154, 2.521, 21.61], [9.316, 1.749, 14.347], [7.802, 9.485, 19.595], [9.938, 3.478, 20.618], [5.254, 9.043, 16.956], [9.379, 2.879, 15.422], [6.261, 7.197, 20.368], [7.416, 6.774, 16.968], [1.568, 0.164, 21.268], [9.134, 0.838, 20.804], [3.089, 6.839, 18.155], [3.179, 4.288, 19.776], [1.102, 7.861, 16.568]]}, "run_times": ["melt and quench of 2 cells with the learned potential PET-MAD, 64 runs (186 atoms): 2,482 to 6,458 s each on 4 vCPUs (AMD EPYC, Intel Xeon).", "r²SCAN relaxation, 127 runs (186 atoms): 178 to 1,046 s each on 16 vCPUs (AMD EPYC, Intel Xeon).", "HSE06 single point, 4 runs (186 atoms): 775 to 1,343 s each on 16 vCPUs (AMD EPYC, Intel Xeon)."]}